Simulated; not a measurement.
{"formula": "CaAu2GeSe2S2", "space_group": "C2", "property": "one free layer's structure and bands, and the energy to peel it off the crystal", "method": {"name": "r²SCAN+rVV10, with HSE06 for the gap that is marked so", "program": "dft", "known_error": "In our tests its exfoliation energies lay within the wide scatter of measurements for three crystals and 35% under the one measurement for a fourth, the gaps of 11 monolayers were on average a fifth narrower than tunnelling spectra give on a substrate (which itself narrows them), and the ionisation energies of three dichalcogenides were within 0.15 eV of the usual values on a substrate, so that with the narrow gaps their affinities came out 0.4 to 0.6 eV too large, while wide-gap BN's ionisation energy was 1.5 eV too small. Those tests were all without HSE06."}, "notes": ["Energies are for each Å² that the layer has in the crystal.", "The layer's other figures leave out spin–orbit coupling.", "The layer was relaxed with about 14 Å of vacuum between its images, keeping its symmetry, and wasn't tested for distortions or unstable vibrations. Its cell is converged to about 0.3% by its stress, with any steps made between relaxations in fixed cells.", "The space group and the ground state are the bulk crystal's, as are the sizes of the errors in the later notes, though their warnings about the method hold for the layer too.", "The remaining notes are on the crystal's structure and ground state.", "The gap in r²SCAN+rVV10 is typically 20 to 30% too narrow, by our tests."], "caution": "Some of these results are doubtful; see the notes after them.", "structure": {"free_layer": {"layer_group_in_its_standard_setting": "p211", "cell": {"a": 6.145, "b": 6.782, "gamma": 90.0}, "columns": ["element", "x", "y", "height_Å"], "atoms": [["Ca", 0.0, 0.14, 0.0], ["Au", 0.5, 0.4082, 0.0], ["Au", 0.5, 0.876, 0.0], ["Ge", 0.0, 0.634, 0.0], ["Se", 0.1987, 0.8329, -1.542], ["Se", 0.8013, 0.8329, 1.542], ["S", 0.8011, 0.4402, -1.358], ["S", 0.1989, 0.4402, 1.358]], "relaxed_in": "r²SCAN+rVV10"}, "bulk_crystal": {"cell": {"a": 10.697, "b": 7.042, "c": 6.424, "beta": 125.86}, "sites": [["Ca", "2a", 0, 0, 0], ["Au", "2b", 0, 0.287, 0.5], ["Au", "2b", 0, 0.7168, 0.5], ["Ge", "2a", 0, 0.513, 0], ["Se", "4c", 0.1667, 0.3127, 0.9663], ["S", "4c", 0.1487, 0.7007, 0.3454]], "relaxed_in": "r²SCAN+rVV10", "starting_structure": "a calculated one from the Open Quantum Materials Database"}}, "values": {"exfoliation_energy_meV_per_Å2": 23.8, "exfoliation_energy_meV_per_atom": 135, "layer_band_gap_eV": 2.43, "layer_gap_is_direct": true, "layer_valence_top_at": "Γ", "layer_conduction_bottom_at": "Γ", "layer_band_gap_hse06_eV": 3.01, "layer_band_gap_with_spin_orbit_eV": 2.25, "layer_ionisation_energy_eV": 6.17, "layer_electron_affinity_eV": 3.75, "layer_magnetic_order": "none", "layer_thickness_between_outermost_nuclei_Å": 3.08, "layer_strain_when_freed_percent": {"least": -4.4, "greatest": -3.7}, "layer_spacing_in_the_crystal_Å": 4.33, "shortest_contact_between_layers_Å": 3.26}, "ground_state": {"method": "r²SCAN+rVV10", "program": "dft", "energy_above_hull_meV_per_atom": 89, "magnetic_order": "none"}, "notes_on_the_results": {"notes": ["Where the edges lie is less sure than the gap, since other valleys may come close.", "In HSE06, by the DFT code, at the same positions and without spin–orbit coupling, the layer's gap is 3.01 eV, direct or nearly so. The crystal's gap in HSE06 is 1.71 eV.", "In the DFT code's r²SCAN+rVV10, the layer's gap is 2.25 eV with spin–orbit coupling and 2.43 eV without.", "The shortest contact between the crystal's layers is Au–Se, which may be partly a chemical bond, unlike those in the van der Waals crystals of our tests."]}, "run_times": {"this_property": ["r²SCAN+rVV10 single point, 11 runs (8 atoms): from 17 s (16 k-points, cell with vacuum) to 34 s (112 k-points) on 4 vCPUs (AMD EPYC), summing to 4.5 min.", "r²SCAN+rVV10 relaxation in a fixed cell, 6 runs (8 atoms, 16 k-points, cell with vacuum): from 10 s to 15 s (both of those: 6 steps) on 16 vCPUs (AMD EPYC), summing to 76 s.", "r²SCAN+rVV10 single point with band energies, 2 runs (8 atoms, 16 k-points, bands at 56 k-points, cell with vacuum): 24 s each on 16 vCPUs (AMD EPYC).", "r²SCAN+rVV10 single point with band energies, 2 runs (8 atoms, 16 k-points, bands at 10 k-points, cell with vacuum): 22 to 29 s each on 4 vCPUs (AMD EPYC).", "HSE06 single point with band energies (8 atoms, 18 k-points, bands at 2 k-points): 22 s on 32 vCPUs (AMD EPYC).", "HSE06 single point with band energies (8 atoms, 75 k-points, bands at 3 k-points): 30 s on 16 vCPUs (AMD EPYC).", "r²SCAN+rVV10+SOC single point with band energies, 2 runs (8 atoms, 12 k-points, cell with vacuum): 22 s (with a search for the band edges over many further k-points) and 24 s (bands at 11 k-points) on 16 vCPUs (AMD EPYC).", "Together these used 87 vCPU-minutes."]}}